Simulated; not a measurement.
{"material": "amorphous SiO₂/largely crystalline HfO₂ with an oxide layer of 50% P and 50% Zr", "family": "dipole layers between amorphous silica and largely crystalline hafnia", "design": {"dopant": "Zr", "codopant": "P", "share": 50}, "added_cations_1e14_per_cm2": {"P": 3.63, "Zr": 3.63}, "method": "Learned potentials made this structure. NEP89 quenched the two films, and PET-MAD relaxed them, and then, with every mass set to 25 u, melted the middle of the stack at 5000 K, held it at 3200 K for 4.5 ps, cooled it to 1400 K in 9 ps and then to 100 K, and relaxed it. r²SCAN at 500 eV (PAW, Γ point, dipole correction) then relaxed it for up to 12 steps, towards 0.12 eV/Å. Atoms tagged 0 stayed where the potentials put them, and those tagged 2 moved as one body. The undoped stacks' and crystalline oxides' values were calculated beforehand in the DFT code, with the same PAW files. A threshold shift is the vacuum step of a blank, which is the same stack with a layer of HfO₂, less this stack's. In trials with P alone, no chain of bonds joined the silica to the hafnia in 3 of 16 cells. The shift of such a cell is that of two separate faces with the oxide between them, and not of a bonded gate stack.", "check_against_measurements": "This method missed its check: for six elements, differences between mean shifts were 0.32 V off, where 0.25 was allowed and predicting no change gives 0.44. That supports a large change's direction, and not its size. The other quantities are unchecked. No measured shift was compared for P. No measured shift was compared for Zr.", "limits": "There is no silicon channel, gate metal or fixed charge, and the layer was put at the interface by hand. The potentials have no explicit long-range electrostatics. PET-MAD's energies favour large dipoles more than r²SCAN's do, so it probably exaggerates differences between layers. The slab's free faces can set its gap. The melt's height is fixed by an assumed volume for each oxide, which the added thickness mostly repeats.", "note": "This is one small glass. Its step scatters from glass to glass by 0.6 to 1.2 V, depending on the layer, so only the mean of many is a prediction. A state's shares are as the DFT code divides it among the atoms, and another division would give other shares.", "zero_of_the_shifts": "The blank only adds HfO₂ to HfO₂, which should shift nothing, yet its vacuum step lies 0.26 ± 0.05 V from that of the stack with no layer, for an unknown cause. So the zero of these shifts is unsure by about that much, and those from the blank were mostly more negative than the measured ones.", "threshold_shift_of_all_cells_V": {"mean": -0.347, "standard_error": 0.082, "cells": 127, "mean_from_the_stack_with_no_layer": -0.082}, "r2SCAN": {"vacuum_step_hafnia_less_silica_eV": -1.755, "slab_gap_eV": 4.197, "highest_filled_state_shares": {"Si": 0.0, "O": 0.95, "Hf": 0.04, "P": 0.0, "Zr": 0.0}, "lowest_empty_state_shares": {"Si": 0.0, "O": 0.4, "Hf": 0.56, "P": 0.0, "Zr": 0.04}, "threshold_shift_V": 0.212, "largest_force_left_eV_per_angstrom": 0.087, "dopants": {"P": {"effective_coordination_number": 3.97, "oxygen_bond_angstrom": 1.539, "share_of_its_oxygens_on_Si": 0.06, "share_of_its_oxygens_on_Hf": 0.75}, "Zr": {"effective_coordination_number": 4.56, "oxygen_bond_angstrom": 2.037, "share_of_its_oxygens_on_Si": 0.11, "share_of_its_oxygens_on_Hf": 0.61}}, "Si_O_Si_bridges": 45, "oxygens_on_one_Si": 6, "O_O_bonds": 0}, "structure_from_the_learned_potentials": {"cell_angstrom": [10.5, 10.5, 30.0], "elements": "Si O Si Si Si O O O O Si O O Si O O O O O Si O O Si O O Si Si O Si O Si O O O O Si O O Si O Si O O O Si Si O Si Si Si O Si O O O Si O O O O O O O O Si O O O O O Si O O Hf O Hf O O O O O O Hf O O O Hf Hf O Hf O O Hf Hf Hf O O Hf O Hf O O Hf Hf Hf O Hf O O O Hf O O Hf Hf Hf O O O O O O Hf O O Hf O O O O O O O O O O Hf O O Hf Hf O O O O P O O O Zr O Zr O O O O P O P O O O Zr O Zr O O O P O O", "tags": "00001001110001000001110011011001110110111000011011000011100110111100100022121212221221212222211121112112212222112212212112211122222111111211111111111111111111111111111111", "positions_angstrom": [[8.664, 9.329, 6.359], [10.185, 8.838, 6.298], [7.684, 6.596, 6.212], [7.259, 2.282, 8.638], [7.749, 8.393, 11.62], [2.057, 10.131, 6.28], [5.978, 1.662, 7.844], [2.289, 4.676, 11.971], [6.395, 7.562, 11.951], [2.725, 2.351, 9.279], [9.453, 3.037, 5.365], [3.985, 9.291, 7.755], [4.941, 5.082, 6.385], [9.958, 10.177, 9.672], [10.035, 4.465, 7.614], [1.264, 8.725, 8.343], [8.048, 9.364, 7.879], [1.68, 3.224, 8.411], [7.469, 8.053, 8.678], [3.308, 8.826, 12.619], [3.454, 7.668, 9.99], [2.179, 8.949, 13.834], [6.226, 5.941, 5.869], [8.746, 0.332, 5.748], [5.238, 4.382, 9.352], [5.767, 6.056, 12.057], [8.416, 2.32, 7.522], [8.96, 0.47, 10.707], [4.062, 3.261, 9.593], [5.539, 1.998, 6.298], [4.389, 0.881, 6.028], [0.086, 5.966, 12.469], [0.255, 7.913, 10.741], [7.984, 1.49, 9.891], [3.386, 0.126, 7.069], [1.958, 1.976, 10.674], [0.57, 5.219, 9.964], [2.026, 5.938, 6.232], [7.91, 10.008, 11.532], [3.325, 9.007, 11.019], [6.7, 3.68, 9.207], [6.88, 1.986, 5.375], [7.811, 8.13, 5.61], [4.512, 8.522, 9.056], [0.859, 4.606, 8.528], [10.085, 1.037, 11.771], [0.811, 2.121, 11.851], [1.22, 8.806, 6.722], [0.755, 4.864, 11.515], [5.449, 5.367, 10.635], [9.922, 4.499, 5.985], [8.8, 5.603, 5.59], [1.813, 5.718, 7.833], [5.887, 7.891, 8.537], [10.392, 7.543, 12.275], [10.453, 3.48, 11.682], [5.547, 8.89, 14.62], [4.932, 5.23, 7.988], [3.539, 5.602, 5.766], [1.965, 9.792, 10.62], [1.944, 10.453, 14.269], [0.9, 5.006, 5.469], [4.661, 9.656, 10.305], [0.711, 9.153, 9.799], [8.082, 7.898, 10.122], [8.858, 7.859, 12.645], [4.967, 3.49, 6.074], [1.839, 7.519, 5.979], [0.786, 8.362, 13.306], [8.409, 1.913, 5.951], [7.998, 6.759, 7.826], [3.024, 1.074, 8.313], [6.266, 5.288, 23.109], [7.378, 3.538, 22.819], [9.23, 3.746, 20.568], [10.1, 0.036, 22.621], [4.45, 6.257, 12.936], [7.709, 1.789, 24.633], [10.205, 4.216, 18.78], [4.9, 1.786, 24.585], [10.098, 3.531, 22.617], [3.602, 0.036, 24.208], [0.591, 5.171, 16.635], [2.13, 0.035, 22.816], [7.38, 0.041, 22.819], [10.351, 0.345, 20.548], [1.015, 1.786, 23.098], [2.408, 3.45, 18.257], [1.016, 8.786, 23.101], [2.458, 8.787, 24.631], [2.457, 1.788, 24.624], [8.854, 3.536, 24.206], [1.016, 5.284, 23.099], [5.465, 3.469, 20.252], [8.708, 5.767, 20.626], [6.062, 1.688, 21.002], [6.267, 8.79, 23.107], [1.625, 2.33, 13.273], [7.072, 6.977, 20.214], [9.013, 1.775, 20.585], [4.85, 0.039, 22.625], [3.392, 7.095, 20.735], [10.415, 7.021, 20.426], [8.854, 0.038, 24.208], [7.711, 5.287, 24.635], [7.231, 3.438, 17.395], [10.152, 1.787, 24.577], [4.901, 5.287, 24.584], [2.129, 7.036, 22.817], [6.264, 1.789, 23.108], [4.874, 7.333, 19.342], [8.627, 4.914, 16.988], [3.603, 7.035, 24.209], [3.6, 3.536, 24.208], [4.995, 10.324, 20.504], [10.097, 7.035, 22.617], [4.9, 8.786, 24.581], [3.51, 9.048, 20.849], [2.457, 5.286, 24.63], [8.722, 8.145, 19.773], [6.177, 5.324, 21.02], [8.856, 7.036, 24.209], [7.71, 8.792, 24.634], [1.135, 1.859, 20.924], [2.521, 4.744, 16.727], [0.751, 4.989, 21.006], [4.849, 7.036, 22.624], [10.152, 5.284, 24.574], [4.849, 3.536, 22.625], [2.129, 3.538, 22.812], [10.152, 8.781, 24.577], [2.056, 0.944, 17.089], [1.806, 6.942, 19.678], [3.76, 2.132, 20.021], [0.549, 8.852, 21.069], [4.493, 7.245, 14.711], [2.481, 3.107, 15.542], [7.378, 7.04, 22.824], [2.246, 3.534, 20.223], [3.007, 3.975, 13.661], [4.837, 10.492, 18.53], [6.297, 8.798, 20.969], [7.391, 9.256, 17.484], [2.983, 5.494, 14.93], [9.945, 5.24, 17.651], [9.696, 10.233, 16.241], [9.744, 1.867, 15.126], [2.752, 8.106, 15.058], [5.924, 9.953, 16.222], [8.258, 1.746, 17.134], [3.812, 1.601, 17.796], [3.675, 4.862, 20.515], [7.524, 0.429, 15.185], [7.029, 3.582, 15.236], [5.73, 5.637, 15.244], [5.162, 6.754, 17.928], [5.355, 3.18, 18.126], [8.778, 0.932, 15.881], [4.863, 1.108, 16.184], [10.238, 10.183, 18.744], [4.954, 3.593, 13.848], [9.203, 8.845, 17.842], [5.065, 7.822, 16.845], [1.279, 1.387, 15.361], [6.755, 5.055, 13.024], [9.973, 6.712, 18.162], [6.593, 6.236, 18.214], [6.148, 4.45, 14.364], [4.111, 5.698, 17.602], [7.496, 3.634, 19.407]]}, "structure_after_r2SCAN": {"cell_angstrom": [10.5, 10.5, 30.0], "elements": "Si O Si Si Si O O O O Si O O Si O O O O O Si O O Si O O Si Si O Si O Si O O O O Si O O Si O Si O O O Si Si O Si Si Si O Si O O O Si O O O O O O O O Si O O O O O Si O O Hf O Hf O O O O O O Hf O O O Hf Hf O Hf O O Hf Hf Hf O O Hf O Hf O O Hf Hf Hf O Hf O O O Hf O O Hf Hf Hf O O O O O O Hf O O Hf O O O O O O O O O O Hf O O Hf Hf O O O O P O O O Zr O Zr O O O O P O P O O O Zr O Zr O O O P O O", "tags": "00001001110001000001110011011001110110111000011011000011100110111100100022121212221221212222211121112112212222112212212112211122222111111211111111111111111111111111111111", "positions_angstrom": [[8.664, 9.329, 6.359], [10.185, 8.838, 6.298], [7.684, 6.596, 6.212], [7.259, 2.282, 8.638], [7.672, 8.397, 11.63], [2.057, 10.131, 6.28], [5.978, 1.662, 7.844], [2.12, 4.791, 11.923], [6.338, 7.517, 11.977], [2.727, 2.346, 9.267], [9.453, 3.037, 5.365], [3.985, 9.291, 7.755], [4.941, 5.082, 6.385], [9.93, 10.137, 9.678], [10.035, 4.465, 7.614], [1.264, 8.725, 8.343], [8.048, 9.364, 7.879], [1.68, 3.224, 8.411], [7.469, 8.053, 8.678], [3.268, 8.64, 12.594], [3.444, 7.631, 9.942], [2.122, 8.882, 13.784], [6.226, 5.941, 5.869], [8.746, 0.332, 5.748], [5.234, 4.368, 9.332], [5.743, 5.996, 12.032], [8.416, 2.32, 7.522], [8.926, 0.447, 10.698], [4.063, 3.247, 9.59], [5.539, 1.998, 6.298], [4.389, 0.881, 6.028], [-0.222, 5.886, 12.389], [0.216, 7.896, 10.77], [7.975, 1.487, 9.883], [3.386, 0.126, 7.069], [1.954, 1.941, 10.644], [0.469, 5.269, 9.911], [2.026, 5.938, 6.232], [7.826, 10.012, 11.492], [3.298, 8.926, 11.007], [6.702, 3.68, 9.198], [6.88, 1.986, 5.375], [7.811, 8.13, 5.61], [4.512, 8.522, 9.056], [0.859, 4.606, 8.528], [10.067, 1.001, 11.758], [0.772, 2.111, 11.769], [1.22, 8.806, 6.722], [0.585, 4.868, 11.45], [5.43, 5.359, 10.599], [9.922, 4.499, 5.985], [8.8, 5.603, 5.59], [1.813, 5.718, 7.833], [5.887, 7.891, 8.537], [10.295, 7.489, 12.283], [10.376, 3.427, 11.514], [5.538, 8.757, 14.543], [4.932, 5.23, 7.988], [3.539, 5.602, 5.766], [1.945, 9.738, 10.643], [1.828, 10.435, 13.942], [0.9, 5.006, 5.469], [4.636, 9.616, 10.334], [0.688, 9.119, 9.808], [8.031, 7.875, 10.143], [8.803, 7.954, 12.676], [4.967, 3.49, 6.074], [1.839, 7.519, 5.979], [0.779, 8.108, 13.374], [8.409, 1.913, 5.951], [7.998, 6.759, 7.826], [3.024, 1.074, 8.313], [6.192, 5.029, 22.946], [7.303, 3.279, 22.656], [9.133, 3.467, 20.42], [10.024, -0.223, 22.458], [4.382, 6.093, 12.891], [7.634, 1.53, 24.47], [10.137, 3.912, 18.655], [4.825, 1.526, 24.422], [10.024, 3.272, 22.454], [3.527, -0.224, 24.045], [0.497, 4.86, 16.502], [2.055, -0.224, 22.653], [7.305, -0.219, 22.656], [10.272, 0.078, 20.382], [0.94, 1.526, 22.935], [2.343, 3.263, 18.111], [0.942, 8.526, 22.938], [2.383, 8.527, 24.468], [2.382, 1.529, 24.461], [8.779, 3.276, 24.043], [0.941, 5.025, 22.936], [5.386, 3.228, 20.112], [8.648, 5.488, 20.498], [5.972, 1.428, 20.839], [6.192, 8.53, 22.944], [1.572, 2.432, 13.178], [7.024, 6.733, 20.088], [8.926, 1.487, 20.442], [4.776, -0.221, 22.462], [3.321, 6.837, 20.583], [10.362, 6.751, 20.264], [8.779, -0.221, 24.045], [7.636, 5.028, 24.472], [7.147, 3.115, 17.242], [10.077, 1.527, 24.414], [4.826, 5.028, 24.42], [2.054, 6.776, 22.654], [6.189, 1.53, 22.945], [4.831, 7.096, 19.224], [8.542, 4.587, 16.877], [3.528, 6.776, 24.046], [3.525, 3.276, 24.045], [4.917, 10.072, 20.335], [10.022, 6.775, 22.454], [4.825, 8.526, 24.418], [3.446, 8.788, 20.701], [2.382, 5.026, 24.466], [8.669, 7.876, 19.65], [6.113, 5.069, 20.861], [8.781, 6.777, 24.046], [7.635, 8.533, 24.471], [1.05, 1.606, 20.754], [2.468, 4.617, 16.644], [0.698, 4.742, 20.854], [4.774, 6.777, 22.461], [10.077, 5.025, 24.411], [4.774, 3.277, 22.462], [2.054, 3.278, 22.649], [10.077, 8.522, 24.414], [2.055, 0.816, 16.794], [1.753, 6.671, 19.494], [3.67, 1.893, 19.865], [0.495, 8.579, 20.905], [4.403, 7.189, 14.649], [2.562, 3.086, 15.392], [7.304, 6.78, 22.661], [2.159, 3.295, 20.075], [2.986, 4.109, 13.547], [4.735, 10.265, 18.352], [6.243, 8.57, 20.812], [7.292, 9.063, 17.437], [2.847, 5.553, 14.891], [9.86, 4.931, 17.524], [9.553, 9.87, 16.1], [9.736, 1.562, 15.045], [2.763, 8.224, 15.086], [5.874, 9.796, 16.17], [8.238, 1.459, 17.029], [3.765, 1.433, 17.651], [3.603, 4.611, 20.378], [7.464, 0.223, 15.058], [6.935, 3.444, 15.13], [5.658, 5.539, 15.157], [5.136, 6.552, 17.804], [5.274, 2.98, 18.015], [8.738, 0.632, 15.77], [4.933, 1.039, 16.104], [10.166, 9.89, 18.587], [4.892, 3.533, 13.716], [9.107, 8.561, 17.693], [4.973, 7.639, 16.752], [1.297, 1.386, 15.112], [6.736, 4.991, 12.97], [9.874, 6.398, 18.036], [6.586, 6.087, 18.064], [6.081, 4.358, 14.277], [4.127, 5.458, 17.489], [7.421, 3.364, 19.254]]}, "run_times": ["melt and quench of 2 cells with the learned potential PET-MAD, 64 runs (170 atoms): 2,089 to 5,265 s each on 4 vCPUs (AMD EPYC, Intel Xeon).", "r²SCAN relaxation, 128 runs (170 atoms): 126 to 1,198 s each on 16 vCPUs (AMD EPYC, Intel Xeon).", "HSE06 single point, 4 runs (170 atoms): 763 to 935 s each on 16 vCPUs (Intel Xeon)."]}